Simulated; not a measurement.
{"formula": "LiYbBi", "space_group": "Pnma", "property": "Bader charges", "method": {"name": "r²SCAN+rVV10, with Bader's analysis of the density", "program": "our DFT code", "known_error": "In our tests on over 100 crystals, our DFT code's and VASP's mean charges of an element differed by 0.01 e in the median, and by about 0.3 e at most, in perchlorates, where our DFT code's match a calculation with all the electrons."}, "notes": ["A Bader charge is not an oxidation state: in a salt it's usually smaller, and in an alloy it also counts how the atoms share the space.", "Our own script averages the atoms' charges, and gives any maximum of the density on a bond between two like atoms of a non-metal or metalloid to those atoms.", "Electrons between the atoms, as in an electride, count as an atom's unless the density has a maximum there.", "The values leave out spin–orbit coupling.", "The remaining notes are on the crystal's structure and ground state.", "r²SCAN binds trivalent Yb too weakly, by about 0.6 eV for each Yb atom beyond its usual error, and divalent YbCl₂ by 0.4, in our tests against measurement."], "caution": "The crystal's structure or ground state is in some doubt; see the notes after the results.", "values": {"mean_charges_e": {"Li": 0.85, "Yb": 1.28, "Bi": -2.13}, "mean_basin_volumes_Å3": {"Li": 3.8, "Yb": 19.7, "Bi": 50.6}}, "structure": {"cell": {"a": 7.585, "b": 4.687, "c": 8.342}, "sites": [["Li", "4c", 0.1592, 0.25, 0.0745], ["Yb", "4c", 0.0087, 0.25, 0.7077], ["Bi", "4c", 0.2669, 0.25, 0.4037]], "relaxed_in": "r²SCAN+rVV10", "starting_structure": "a calculated one from the Materials Project"}, "ground_state": {"method": "r²SCAN+rVV10", "program": "our DFT code", "energy_above_hull_meV_per_atom": 0, "magnetic_order": "none"}, "notes_on_the_results": {"notes": ["The remaining notes are on the crystal's structure and ground state.", "r²SCAN puts ytterbium's filled 4f states too high, which often closes a gap. In that functional the crystal's electrons nearly fill whole bands, so the real one may well be a semiconductor.", "Spin–orbit coupling takes the ground state's density of states at the Fermi level from 0.22 to 4.99 per eV per atom. So large a change may come from a sharp peak, and is then unreliable."]}, "run_times": {"this_property": ["Our DFT code, r²SCAN+rVV10 single point with Bader charges (12 atoms, 320 k-points): 26 s on 16 vCPUs (AMD EPYC)."]}}